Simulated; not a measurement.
{"formula": "NiSb(PO4)2", "space_group": "P2_1/m", "property": "band gap and magnetic moments under pressure", "method": {"name": "r²SCAN+U (U = 2.4 eV on Ni), from cells of slightly less and more volume with the shape and atoms relaxed, at 0 K", "program": "dft", "known_error": "In our tests of r²SCAN on nine mostly stiff crystals without moments, the gap's dE/d ln V was on average 1.0 eV from the measured one and its dE/dP 7 meV per GPa, though a soft crystal's error per GPa can be many times that, and those tests say nothing of a magnet's slopes."}, "notes": ["The slopes leave out spin–orbit coupling, which can change them.", "The remaining notes are on the crystal's structure and ground state.", "In our tests on oxides of divalent Mn or Ni, the gap in r²SCAN with a U was mostly too narrow, by up to 1.8 eV.", "r²SCAN+U can choose the wrong magnetic order, or give one to a crystal that really has none."], "caution": "Some of these results are doubtful; see the notes after them.", "values": {"gap_slope_with_pressure_meV_per_GPa": -5.4, "gap_slope_with_log_volume_eV": 0.3, "least_direct_gap_slope_with_log_volume_eV": -0.18, "log_moment_slope_with_log_volume": 0.03, "hydrostatic_bulk_modulus_GPa": 56.0}, "structure": {"cell": {"a": 4.794, "b": 6.113, "c": 9.815, "beta": 93.14}, "sites": [["Ni", "2e", 0.0892, 0.25, 0.2261], ["Sb", "2e", 0.4214, 0.25, 0.714], ["P", "2e", 0.6506, 0.25, 0.4112], ["P", "2e", 0.8763, 0.25, 0.9106], ["O", "2e", 0.1883, 0.25, 0.882], ["O", "2e", 0.3372, 0.25, 0.392], ["O", "2e", 0.7348, 0.25, 0.5646], ["O", "2e", 0.8418, 0.25, 0.0607], ["O", "4f", 0.282, 0.5552, 0.1668], ["O", "4f", 0.209, 0.5553, 0.6627]], "relaxed_in": "r²SCAN+U (U = 2.4 eV on Ni)", "starting_structure": "a calculated one from the Materials Project"}, "ground_state": {"method": "r²SCAN+U", "program": "dft", "energy_above_hull_meV_per_atom": 118, "band_gap_eV": 0.33, "band_gap_with_spin_orbit_eV": 0.33, "magnetic_order": "antiferromagnetic"}, "notes_on_the_results": {"notes": ["With 1% less and more volume (steps of 0.01 in ln V), and the shape and atoms relaxed, in the same magnetic order, the pressure changes by +0.57 and −0.55 GPa, which is a bulk modulus of 56.0 GPa. Each 1% of volume changes a by 0.29%, b by 0.36% and c by 0.36%, and the angles too.", "The r²SCAN+U gap changes by −3 meV when squeezed and by +3 meV when stretched, so dE/d ln V is 0.30 eV and dE/dP is −5.4 meV per GPa.", "The least direct gap changes by +2 meV when squeezed and by −2 meV when stretched, so its dE/d ln V is −0.18 eV and its dE/dP is 3.2 meV per GPa.", "The integral of the spin density's size, which is 0.22 μB per atom, changes by −0.03% when squeezed and by +0.03% when stretched, so d ln m/d ln V is 0.03.", "A slope of under 1 eV in the volume is within the method's error, so even its sign is unsure.", "The remaining notes are on the crystal's structure and ground state.", "In its magnetic order, a distortion strains the crystal by up to 0.2% and shifts atoms by up to 0.03 Å, which is averaged out in the structure that is given."]}, "run_times": {"this_property": ["r²SCAN+U relaxation in a fixed cell, 11 runs (48 atoms, 64 k-points, spin-polarised): from 64 s (1 step) to 4.8 min (7 steps) on 16 vCPUs, summing to 31 min.", "r²SCAN+U single point with band energies, 3 runs (48 atoms, 64 k-points, bands at 52 k-points, spin-polarised): 57 to 82 s each on 16 vCPUs (AMD EPYC), summing to 3.4 min.", "Together these used 9.2 vCPU-hours."]}}